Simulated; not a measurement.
{"formula": "Cs2AcNp2O7", "space_group": "P2_1", "property": "electric field gradients and quadrupole couplings", "method": {"name": "r²SCAN+U (U = 1 eV on Np)", "program": "dft", "known_error": "In our tests on 74 crystals, none a known magnet or with a U, 83 quadrupole couplings lay typically 10% from the measured ones, but small ones can be far off, and in four salts with nearly degenerate d orbitals Fe's Mössbauer splittings were mostly 1.6 to 3 times too large."}, "notes": ["The gradients are for atoms at rest. Vzz is the tensor's principal value of largest size. A coupling is the size of eQVzz/h, for the isotope's tabulated quadrupole moment Q (Stone, IAEA, INDC(NDS)-0833, 2021). A site's number counts its element's sites in the structure's order.", "Spin–orbit coupling is left out, which can move the gradients at and beside Np. In our tests it moved some heavy elements' by next to nothing, and Bi's in Bi₂Se₃ by over half.", "We haven't compared a gradient at Ac with measurement, so the known error doesn't cover it.", "The gradients are those of the magnetic state, whose order, uneven filling of the orbitals or slight distortion can give a site a gradient or an asymmetry that the structure's symmetry forbids. Where it makes a site's atoms differ, the largest is given. An NQR line leaves out the hyperfine field of that order, which would split it.", "The remaining notes are on the crystal's structure and ground state.", "The ground state's moments on neptunium are the spins alone, without the orbital moments that spin–orbit coupling brings. The real moments on neptunium, and their order, may be quite different, or they may vanish.", "With spin–orbit coupling a gap in r²SCAN+U is usually too narrow, so it needn't be nearer the real one than the gap without.", "r²SCAN+U can choose the wrong magnetic order, or give one to a crystal that really has none.", "With a U, an order of the f orbitals can distort a crystal far more than it really does."], "caution": "Some of these results are doubtful; see the notes after them.", "structure": {"cell": {"a": 6.176, "b": 6.199, "c": 12.462, "beta": 104.2}, "sites": [["Cs", "2a", 0.0426, 0, 0.1104], ["Cs", "2a", 0.4377, 0.0007, 0.8909], ["Ac", "2a", 0.2606, 0.9659, 0.5003], ["Np", "2a", 0.1523, 0.5012, 0.3231], ["Np", "2a", 0.3432, 0.4998, 0.6877], ["O", "2a", 0.0314, 0.3094, 0.6769], ["O", "2a", 0.1025, 0.4929, 0.1626], ["O", "2a", 0.1456, 0.8094, 0.6762], ["O", "2a", 0.1708, 0.5227, 0.4925], ["O", "2a", 0.4051, 0.2275, 0.3705], ["O", "2a", 0.4572, 0.7227, 0.3698], ["O", "2a", 0.4607, 0.496, 0.8558]], "relaxed_in": "r²SCAN+U (U = 1 eV on Np)", "starting_structure": "a calculated one from the Alexandria database"}, "values": {"sites": {"Cs1": {"Vzz_1e21_V_per_m2": -6.37, "asymmetry": 0.66, "isotope": "133Cs", "quadrupole_coupling_size_MHz": 0.528, "highest_NQR_line_MHz": 0.108}, "Cs2": {"Vzz_1e21_V_per_m2": -4.27, "asymmetry": 0.68, "isotope": "133Cs", "quadrupole_coupling_size_MHz": 0.354, "highest_NQR_line_MHz": 0.072}, "Ac": {"Vzz_1e21_V_per_m2": 30.5, "asymmetry": 0.22}, "Np1": {"Vzz_1e21_V_per_m2": null}, "Np2": {"Vzz_1e21_V_per_m2": null}, "O1": {"Vzz_1e21_V_per_m2": -1.42, "asymmetry": 0.89, "Vzz_axis": "at 84° to its shortest bond (to Np)", "isotope": "17O", "quadrupole_coupling_size_MHz": 0.877, "highest_NQR_line_MHz": 0.236}, "O2": {"Vzz_1e21_V_per_m2": 1.76, "asymmetry": 0.15, "Vzz_axis": "towards a neighbouring Np", "isotope": "17O", "quadrupole_coupling_size_MHz": 1.09, "highest_NQR_line_MHz": 0.325}, "O3": {"Vzz_1e21_V_per_m2": -1.39, "asymmetry": 0.67, "Vzz_axis": "at 64° to its shortest bond (to Np)", "isotope": "17O", "quadrupole_coupling_size_MHz": 0.858, "highest_NQR_line_MHz": 0.239}, "O4": {"Vzz_1e21_V_per_m2": 2.0, "asymmetry": 0.32, "Vzz_axis": "along c (towards a neighbouring Np)", "isotope": "17O", "quadrupole_coupling_size_MHz": 1.24, "highest_NQR_line_MHz": 0.364}, "O5": {"Vzz_1e21_V_per_m2": -1.19, "asymmetry": 0.79, "Vzz_axis": "at 84° to its shortest bond (to Np)", "isotope": "17O", "quadrupole_coupling_size_MHz": 0.736, "highest_NQR_line_MHz": 0.202}, "O6": {"Vzz_1e21_V_per_m2": -0.78, "asymmetry": 0.29, "Vzz_axis": "at 83° to its shortest bond (to Np)", "isotope": "17O", "quadrupole_coupling_size_MHz": 0.486, "highest_NQR_line_MHz": 0.143}, "O7": {"Vzz_1e21_V_per_m2": -1.29, "asymmetry": 0.26, "Vzz_axis": "towards a neighbouring Np", "isotope": "17O", "quadrupole_coupling_size_MHz": 0.802, "highest_NQR_line_MHz": 0.237}}}, "ground_state": {"method": "r²SCAN+U", "program": "dft", "energy_above_hull_meV_per_atom": 27, "magnetic_order": "antiferromagnetic", "kind_of_order_is_decided_in_this_method": false}, "notes_on_the_results": {"notes": ["In 10²¹ V/m², Vzz comes out as +11.5 (asymmetry 0.28) at Np1 and −7.22 (asymmetry 0.41) at Np2. That isn't given as a value, since the f shell may be partly filled, and this calculation can't be relied on for which of its orbitals are filled.", "By Löwdin's projections, O1's p orbital along the axis of Vzz holds 1.65 electrons, and the two across it 1.60 each on average; O2's p orbital along the axis of Vzz holds 1.50 electrons, and the two across it 1.60 each on average; O4's p orbital along the axis of Vzz holds 1.52 electrons, and the two across it 1.63 each on average. These counts move charge from anions to cations, so they compare only between sites with like neighbours, and to about 0.03 electron. In our tests an imbalance of under 0.2 electron followed the gradient poorly.", "Where the asymmetry is near 1, Vzz's sign and axis say little.", "The remaining notes are on the crystal's structure and ground state.", "The crystal's relaxation began in space group I4/mmm with 12 atoms in the primitive cell, and didn't keep that symmetry.", "The magnetic order is undecided, since the lowest states are too close to rank with confidence.", "The gap depends on the order: in r²SCAN+U and on the same k-points, another state, with a net moment of 5.0 μB per formula unit, has a gap that is 0.08 eV narrower.", "Against the structure on which the magnetic orders were first compared, the lowest one's relaxation shifts atoms by up to 0.48 Å.", "The electrons with a U may settle in several states, and this is the lowest that a search found in this cell."]}, "run_times": {"this_property": ["r²SCAN+U single point with electric field gradients (48 atoms, 40 k-points, spin-polarised): 12 min on 16 vCPUs (Intel Xeon).", "r²SCAN+U single point (48 atoms, 40 k-points, spin-polarised): 16 min on 16 vCPUs (Intel Xeon).", "Together these used 7.7 vCPU-hours."]}}